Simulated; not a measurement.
{"formula": "AgSn2(PO4)3", "space_group": "R-3c", "property": "Seebeck coefficient against doping and temperature", "of": {"carriers": "electrons"}, "method": {"name": "Boltzmann equation at a constant relaxation time, on r²SCAN's bands with spin–orbit coupling", "program": "The DFT code and BoltzTraP2 26.3.1", "known_error": "In our only tests with gaps over 1 eV in r²SCAN, on three oxides and TiCoSb, whose gaps reach 2.2 eV, it fell short of all 14 measured coefficients, typically by a third."}, "notes": ["BoltzTraP2 interpolated the bands from 40 k-points that symmetry leaves distinct, and misses further points near the edges by about 1 meV.", "Each mass is that of one parabolic band with as many electrons and the same conductivity or Seebeck coefficient.", "The values without an axis are for grains of all orientations side by side.", "While one sign of carrier conducts, the coefficient depends on how the relaxation time changes with energy, and not on its length. The second set of values has scattering in proportion to the density of states, which in doped crystals missed measurements by more, nearly always falling short, and sometimes had the wrong sign.", "The highest power factor is sought among the dopings of 10¹⁷ to 10²¹ per cm³ that give the coefficient the carriers' own sign, and leave the Fermi level within 0.5 eV of the gap.", "Doping only moves the Fermi level in the static crystal's bands, which is crude at 10²¹ per cm³. Phonon drag and polarons are left out, and whether the crystal can be so doped or so heated isn't calculated.", "The remaining notes are on the crystal's structure and ground state.", "r²SCAN puts Cu's and Ag's filled d levels too high, so such a compound's gap is typically 0.8 to 1.5 eV too narrow, and can close."], "caution": "Some of these results are doubtful; see the notes after them.", "values": {"net_doping_per_cm3": [1e+18, 1e+19, 1e+20, 1e+21], "seebeck_coefficient_microvolt_per_K": {"300 K": [-382, -193, -58, null], "600 K": [-471, -276, -108, null], "900 K": [-525, -328, -149, null]}, "seebeck_coefficient_with_scattering_by_density_of_states_microvolt_per_K": {"300 K": [-333, -152, -36, null], "600 K": [-423, -230, -73, null], "900 K": [-474, -279, -106, null]}, "seebeck_coefficient_by_axis_microvolt_per_K": {"a": {"300 K": [-382, -193, -58, null], "600 K": [-471, -276, -108, null], "900 K": [-524, -328, -148, null]}, "c": {"300 K": [-382, -193, -59, null], "600 K": [-472, -277, -109, null], "900 K": [-526, -330, -150, null]}}, "conductivity_over_relaxation_time_1e18_per_ohm_m_s": {"300 K": [0.066, 0.66, 6.3, null], "600 K": [0.065, 0.64, 6.2, null], "900 K": [0.063, 0.62, 6.0, null]}, "conductivity_over_relaxation_time_by_axis_1e18_per_ohm_m_s": {"a": {"300 K": [0.066, 0.65, 6.2, null], "600 K": [0.064, 0.64, 6.1, null], "900 K": [0.062, 0.62, 5.9, null]}, "c": {"300 K": [0.068, 0.67, 6.4, null], "600 K": [0.066, 0.66, 6.3, null], "900 K": [0.064, 0.64, 6.2, null]}}, "fermi_level_above_the_conduction_band_bottom_eV": {"300 K": [-0.05, 0.02, 0.18, null], "600 K": [-0.15, -0.03, 0.17, null], "900 K": [-0.28, -0.09, 0.15, null]}, "conductivity_mass_in_electron_masses": {"300 K": [0.43, 0.43, 0.45, null], "600 K": [0.44, 0.44, 0.46, null], "900 K": [0.45, 0.45, 0.47, null]}, "seebeck_mass_in_electron_masses": {"300 K": [0.42, 0.42, 0.42, null], "600 K": [0.42, 0.42, 0.43, null], "900 K": [0.43, 0.43, 0.43, null]}, "highest_power_factor_over_relaxation_time_1e10_W_per_m_K2_s": {"300 K": 2.7, "600 K": 7.4, "900 K": 13}, "doping_at_that_power_factor_per_cm3": {"300 K": 2e+19, "600 K": 7e+19, "900 K": 1e+20}, "seebeck_coefficient_at_that_power_factor_microvolt_per_K": {"300 K": -130, "600 K": -134, "900 K": -131}, "gap_of_these_bands_eV": 2.97}, "structure": {"cell": {"a": 8.658, "c": 22.618}, "sites": [["Ag", "6b", 0, 0, 0], ["Sn", "12c", 0, 0, 0.147], ["P", "18e", 0.2915, 0, 0.25], ["O", "36f", 0.0232, 0.1899, 0.9114], ["O", "36f", 0.0275, 0.2089, 0.1942]], "relaxed_in": "r²SCAN", "starting_structure": "a calculated one from the Materials Cloud three-dimensional crystals database, as copied in the data set Massive Atomic Diversity"}, "ground_state": {"method": "r²SCAN", "program": "dft", "energy_above_hull_meV_per_atom": 0, "magnetic_order": "none"}, "notes_on_the_results": {"notes": ["The bands have a gap of 2.97 eV, against a gap of 3.06 eV without spin–orbit coupling.", "Within 0.3 eV of their bottom, the conduction bands have minima at Γ (one valley).", "A null Seebeck coefficient at one doping is where the Fermi level would lie over 0.5 eV beyond the gap, which wasn't calculated."]}, "run_times": {"this_property": ["r²SCAN+SOC single point with band energies, 3 runs (36 atoms, 25 k-points): from 26 s (bands at 12 k-points) to 64 s (bands at 36 k-points) on 16 vCPUs, summing to 2.0 min.", "BoltzTraP2, band interpolation and Boltzmann transport (36 atoms, 14 bands, 40 irreducible k-points): 6 s on 4 vCPUs (AMD EPYC).", "BoltzTraP2, band interpolation and search for valleys (36 atoms, 14 bands, 40 irreducible k-points): 3 s on 4 vCPUs (AMD EPYC).", "Together these used 32 vCPU-minutes."]}}